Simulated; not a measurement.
{"series": "Nb adatoms on metals' hcp (10-10) faces", "what_changes": "the substrate's metal", "about": "These values are gathered from the members' own records, and the series may have further members that aren't given here. A pair of members is compared in the methods that have both. The methods disagree on it if two put it in opposite orders, each by more than any stated margin, and it's otherwise too close to tell if one is within that margin. Signs are counted likewise. A percentage is null where the mean size is within the margin. Agreement between methods doesn't show that they're right.", "quantities": [{"quantity": "barrier for hopping, in the easiest direction, in eV", "methods_and_checks": ["Plane-wave PAW in the DFT code. Sites and paths were searched on a learned potential that was corrected to each member's first method, and were converged in every semilocal one, while any hybrid's values are single points. A barrier for hopping is the highest saddle on the lowest route that was found from the adatom's lowest site to a copy of it, less that site's energy. On flat faces, mostly of metals, r²SCAN+rVV10's barriers have a median error of 26% against 87 measurements, which misses our mark of 20%."], "members": [{"member": "Co(10-10)", "RPBE": 0.168, "r²SCAN+rVV10": 0.07}, {"member": "Ru(10-10)", "note": "Its own record lists a doubt.", "PBEsol": 0.247, "r²SCAN+rVV10": 0.286, "RPBE": 0.255}], "agreement": {"margin": 0.02, "r²SCAN+rVV10 against RPBE": {"on_each_member's_sign": {"agree": 2, "disagree": 0}, "on_each_pair's_order": {"agree": 1, "disagree": 0}, "mean_difference": -0.0335, "mean_absolute_difference_as_percent_of_the_mean_size": 30.5, "mean_absolute_difference_in_changes_between_members_as_percent_of_their_mean_size": 148.3}}}, {"quantity": "barrier for hopping, in any other direction, in eV", "methods_and_checks": ["Plane-wave PAW in the DFT code. Sites and paths were searched on a learned potential that was corrected to each member's first method, and were converged in every semilocal one, while any hybrid's values are single points. A barrier for hopping is the highest saddle on the lowest route that was found from the adatom's lowest site to a copy of it, less that site's energy. On flat faces, mostly of metals, r²SCAN+rVV10's barriers have a median error of 26% against 87 measurements, which misses our mark of 20%."], "members": [{"member": "Co(10-10)", "RPBE": 1.158, "r²SCAN+rVV10": 1.239}, {"member": "Ru(10-10)", "note": "Its own record lists a doubt.", "PBEsol": 1.239, "r²SCAN+rVV10": 1.292, "RPBE": 1.067}], "agreement": {"margin": 0.02, "r²SCAN+rVV10 against RPBE": {"on_each_member's_sign": {"agree": 2, "disagree": 0}, "on_each_pair's_order": {"agree": 0, "disagree": 1}, "mean_difference": 0.153, "mean_absolute_difference_as_percent_of_the_mean_size": 13.8, "mean_absolute_difference_in_changes_between_members_as_percent_of_their_mean_size": 158.2}}}, {"quantity": "adsorption energy, in eV", "methods_and_checks": ["Plane-wave PAW in the DFT code. Sites and paths were searched on a learned potential that was corrected to each member's first method, and were converged in every semilocal one, while any hybrid's values are single points. An adsorption energy is from the clean slab and the free atom, and is negative where the atom binds. Against 26 measured adsorption energies of metal atoms, nearly all on metals, r²SCAN+rVV10's median error is 26% (0.53 eV; always guessing the measured median gives 15%), and it binds too strongly in 21. That misses our mark of 10%."], "members": [{"member": "Co(10-10)", "RPBE": -5.633, "r²SCAN+rVV10": -5.706}, {"member": "Ru(10-10)", "note": "Its own record lists a doubt.", "PBEsol": -7.951, "r²SCAN+rVV10": -7.089, "RPBE": -6.603}], "agreement": {"margin": 0.02, "all methods": {"on_each_member's_sign": {"agree": 2, "disagree": 0}, "on_each_pair's_order": {"agree": 1, "disagree": 0}}, "r²SCAN+rVV10 against RPBE": {"on_each_member's_sign": {"agree": 2, "disagree": 0}, "on_each_pair's_order": {"agree": 1, "disagree": 0}, "mean_difference": -0.28, "mean_absolute_difference_as_percent_of_the_mean_size": 4.6, "mean_absolute_difference_in_changes_between_members_as_percent_of_their_mean_size": 42.6}}}]}